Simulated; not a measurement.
{"formula": "LiAsO3", "space_group": "R-3", "property": "Seebeck coefficient against doping and temperature", "of": {"carriers": "holes"}, "method": {"name": "Boltzmann equation at a constant relaxation time, on r²SCAN's bands with spin–orbit coupling", "program": "The DFT code and BoltzTraP2 26.3.1", "known_error": "In our only tests with gaps over 1 eV in r²SCAN, on three oxides and TiCoSb, whose gaps reach 2.2 eV, it fell short of all 14 measured coefficients, typically by a third."}, "notes": ["BoltzTraP2 interpolated the bands from 189 k-points that symmetry leaves distinct, and misses further points near the edges by about 2 meV.", "Each mass is that of one parabolic band with as many holes and the same conductivity or Seebeck coefficient.", "The values without an axis are for grains of all orientations side by side.", "While one sign of carrier conducts, the coefficient depends on how the relaxation time changes with energy, and not on its length. The second set of values has scattering in proportion to the density of states, which in doped crystals missed measurements by more, nearly always falling short, and sometimes had the wrong sign.", "Doping only moves the Fermi level in the static crystal's bands, which is crude at 10²¹ per cm³. Phonon drag and polarons are left out, and whether the crystal can be so doped or so heated isn't calculated.", "The remaining notes are on the crystal's structure and ground state.", "The gap in r²SCAN is typically 20 to 30% too narrow, by our tests."], "caution": "Some of these results are doubtful; see the notes after them.", "values": {"net_doping_per_cm3": [1e+18, 1e+19, 1e+20, 1e+21], "seebeck_coefficient_microvolt_per_K": {"300 K": [808, 610, 412, 217], "600 K": [876, 678, 480, 282], "900 K": [911, 713, 515, 317]}, "seebeck_coefficient_with_scattering_by_density_of_states_microvolt_per_K": {"300 K": [771, 572, 374, 179], "600 K": [842, 644, 446, 249], "900 K": [894, 696, 497, 300]}, "seebeck_coefficient_by_axis_microvolt_per_K": {"a": {"300 K": [825, 626, 428, 235], "600 K": [894, 696, 498, 300], "900 K": [928, 729, 531, 333]}, "c": {"300 K": [792, 594, 396, 199], "600 K": [853, 655, 456, 258], "900 K": [886, 688, 489, 291]}}, "conductivity_over_relaxation_time_1e18_per_ohm_m_s": {"300 K": [0.0056, 0.056, 0.56, 5.4], "600 K": [0.0041, 0.041, 0.41, 3.9], "900 K": [0.0031, 0.031, 0.31, 3.0]}, "conductivity_over_relaxation_time_by_axis_1e18_per_ohm_m_s": {"a": {"300 K": [0.0041, 0.041, 0.41, 4.0], "600 K": [0.0034, 0.034, 0.34, 3.4], "900 K": [0.0028, 0.028, 0.28, 2.8]}, "c": {"300 K": [0.0087, 0.087, 0.86, 8.1], "600 K": [0.0053, 0.053, 0.53, 5.0], "900 K": [0.0036, 0.036, 0.36, 3.5]}}, "fermi_level_below_the_valence_band_top_eV": {"300 K": [-0.19, -0.13, -0.07, 0.0], "600 K": [-0.43, -0.31, -0.19, -0.07], "900 K": [-0.69, -0.51, -0.33, -0.15]}, "conductivity_mass_in_electron_masses": {"300 K": [5.0, 5.0, 5.0, 5.2], "600 K": [6.9, 6.9, 6.9, 7.2], "900 K": [9.1, 9.1, 9.1, 9.4]}, "seebeck_mass_in_electron_masses": {"300 K": [11, 11, 11, 11], "600 K": [9.7, 9.7, 9.7, 9.5], "900 K": [8.5, 8.5, 8.5, 8.4]}, "highest_power_factor_over_relaxation_time_1e10_W_per_m_K2_s": {"300 K": 25, "600 K": 31, "900 K": 30}, "doping_at_that_power_factor_per_cm3": {"300 K": 1e+21, "600 K": 1e+21, "900 K": 1e+21}, "seebeck_coefficient_at_that_power_factor_microvolt_per_K": {"300 K": 217, "600 K": 282, "900 K": 317}, "gap_of_these_bands_eV": 4.6}, "structure": {"cell": {"a": 4.814, "c": 14.187}, "sites": [["Li", "6c", 0, 0, 0.134], ["As", "6c", 0, 0, 0.3387], ["O", "18f", 0.0079, 0.3762, 0.9274]], "relaxed_in": "r²SCAN", "starting_structure": "a measured one from the Crystallography Open Database"}, "ground_state": {"method": "r²SCAN", "program": "dft", "energy_above_hull_meV_per_atom": 0, "magnetic_order": "none"}, "notes_on_the_results": {"notes": ["The bands have a gap of 4.60 eV, against a gap of 4.60 eV without spin–orbit coupling.", "Within 0.3 eV of their top, the valence bands have maxima at a point near k = (0.13, 0.18, 0.14) (one valley), at a point near k = (0.29, −0.15, 0.16) (6 valleys, 0.10 eV lower), at a point near k = (0.53, −0.19, 0.31) (6 valleys, 0.26 eV lower) and at Γ (one valley, 0.29 eV lower). Here k is in the reciprocal axes of the conventional cell. Valleys with a barrier of under 15 meV between them count as one.", "The highest power factor is sought among the dopings of 10¹⁷ to 10²¹ per cm³ that give the coefficient the carriers' own sign, and leave the Fermi level within 0.5 eV of the gap. At 300, 600 and 900 K it is still rising at one of those limits.", "The remaining notes are on the crystal's structure and ground state.", "Learned potentials relaxed some other structures of this formula and put them higher, and DFT didn't calculate them, so one may still be lower."]}, "run_times": {"this_property": ["r²SCAN+SOC single point with band energies, 3 runs (10 atoms, 100 k-points): from 6 s (bands at 17 k-points) to 10 s (bands at 138 k-points) on 16 vCPUs (AMD EPYC), summing to 25 s.", "BoltzTraP2, band interpolation and Boltzmann transport (10 atoms, 9 bands, 189 irreducible k-points): 11 s on 4 vCPUs (AMD EPYC).", "BoltzTraP2, band interpolation and search for valleys (10 atoms, 9 bands, 189 irreducible k-points): 5 s on 4 vCPUs (AMD EPYC).", "Together these used 7.7 vCPU-minutes."]}}